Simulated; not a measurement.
{"molecule": "Y(NMe2)2(OH)", "what": "How bis(dimethylamido)(hydroxo)yttrium ionises, takes up an electron and breaks into ions, in the gas", "formula": "C4H13N2OY", "ligands": {"NMe2": "dimethylamido", "OH": "hydroxo"}, "about": "Each species is calculated as one molecule in vacuum, in its lowest form found. Molecules are chosen to fill series, and some have never been made.", "series": ["The ions of M(NMe2)2(OH), in the gas", "The ions of Y(OH)X2, in the gas", "The ions of Y(NMe2)2X, in the gas", "The ions of Y(NMe2)₃₋ₙ(OH)ₙ, in the gas", "Ions by the loss of NMe2 from M(NMe2)2(OH), in the gas", "Ions by the loss of X from Y(OH)X2, in the gas", "Ions by the loss of NMe2 from Y(NMe2)2X, in the gas", "Ions by the loss of OH from M(NMe2)2(OH), in the gas", "Ions by the loss of OH from Y(OH)X2, in the gas", "Ions by the loss of X from Y(NMe2)2X, in the gas"], "method": {"program": "PySCF 2.15.1, with density fitting. Our own code converges most of its orbitals, by direct minimisation, moves the atoms, and does some of its sums in a faster order.", "structures": "Relaxed in ωB97X-D3(BJ) and def2-TZVP (def2-SVP on C and H past 12 atoms), with core potentials beyond Kr, and with diffuse s and p functions for an anion. Differences of its forces gave the harmonic vibrations. Hirshfeld's charges and spins rest on spherical, spin-restricted Hartree–Fock atoms in their ground configurations, with fractional fillings.", "search": "A neutral's shapes, conformers and spins were searched with the learned potential OrbMol-v2, and then with DFT. Each ion was relaxed in its likely spins, first in def2-SVP, from the neutral's structure, from forms that the potential proposed and, with up to 8 atoms, from stretched and bent ones. NMe2⁺ also started with a hydrogen moved on to the radical's N, O or S. An ion is given in the lowest form that any start reached, even if its bonds changed. Other isomers weren't searched for, and may lie lower.", "energies": "Differences of single points on those structures, with all electrons and scalar relativity (X2C), in x2c-TZVPPall with diffuse s, p and d functions (on H, x2c-TZVPall with a diffuse s). Each electronic state is the lowest found in ωB97X-D3(BJ), and the other methods start from it. Open shells are unrestricted, and so is a singlet where that was found to lower it. The main method is ωB97M-V, whose VV10 term is added after convergence, and B2GP-PLYP is a double hybrid. Each species has the spin that is lowest in ωB97M-V, unless all three other functionals put another lower. PBE0, and r²SCAN more so, tend to spread a hole or an extra electron too widely, which makes such ions too stable. An anion counts only if it holds its electron, in ωB97M-V and at its own structure, since the energy of one that doesn't depends on the basis.", "CCSD(T)": "On BHandHLYP's determinant of the same state, in x2c-QZVPPall with diffuse s to f functions (on H, x2c-TZVPPall with diffuse s and p). The empty orbitals are cut to the natural ones with fillings over about 10⁻⁴, and MP2 adds the rest. The valence is correlated, with the outer core of groups 1 to 12 and the filled d shell of groups 13 and 14. It isn't extrapolated to a complete basis.", "shared_terms": "Every method's value includes the same spin–orbit shift, from two-component X2C with Boettger's screening, in a split-valence basis, with 30% exact and 70% non-collinear Slater exchange, whose spin part is scaled where a transition metal's spin would otherwise change. In tests that scaling itself lowered a state by up to 0.14 eV (2% of an ionisation energy), and which states had it isn't recorded. The shift can also miss much of a degenerate level's lowering, which matters most in small radicals of heavy metals. Adiabatic values and thresholds are for 0 K, with the same unscaled zero-point energies. Vertical ones have none. An affinity is positive where the anion lies below the neutral.", "neutrals_whose_search_was_refined_in_PBE0-D3(BJ)_in_dft": ["Y(NMe2)2(OH)", "NMe2", "Y(NMe2)2", "OH"]}, "checks_against_measurements": ["On 24 measured vertical ionisation energies of transition metals' compounds (d⁰ and d¹⁰ halides and oxides, metallocenes and two carbonyls), ωB97M-V is off by a mean of 0.22 eV (2.3%), which passes the limit of 5% that was set beforehand, as do its trends. It had no case like this one, so this counts as unchecked.", "On 23 measured adiabatic ionisation energies of transition metals' compounds (small oxides, carbonyls, Cp compounds and three monofluorides), ωB97M-V is off by a mean of 0.22 eV (2.9%), which passes the limit of 5% that was set beforehand, as do its trends. It had no case like this one, so this counts as unchecked.", "On 36 measured adiabatic electron affinities of transition metals' compounds (mostly oxides and carbonyls, with only two halides), ωB97M-V is off by a mean of 0.20 eV (9.8%), which passes the limit of 12% that was set beforehand, as do its trends. It had no case like this one, so this counts as unchecked.", "On 14 measured vertical detachment energies (two thirds of them of metal halides' closed-shell anions), ωB97M-V is off by a mean of 0.13 eV (2.7%), but that is too few to judge. It gave no value for 1 more. Its mean signed error is -2.0%, and its largest is 0.22 eV. Its differences between related molecules are 17% off, and 5 of the 5 that are clearly not zero have the right sign. The other methods' mean errors are PBE0-D3(BJ) 11.1% on 14, r²SCAN-D4 15.0% on 14, B2GP-PLYP-D3(BJ) 5.4% on 14, CCSD(T) 1.2% on 14.", "On 16 measured thresholds of dissociative ionisation (of halomethanes, three hydrides and three carbonyls), ωB97M-V is off by a mean of 0.25 eV (2.1%), which passes the limit of 3% that was set beforehand, as do its trends. It had no case like this one, so this counts as unchecked.", "Vertical affinities and the other thresholds have no check of their own."], "check_of_the_search": "120 of these molecules, of up to 25 atoms, were drawn at random and calculated again from other starts, with twice the search. Of 63 main-group ones, 59 kept their ionisation energies and adiabatic affinity within 0.05 eV (about 0.5% of an ionisation energy), and in 1 a value changed by over 0.2 eV or only one search found the ion. Of 57 with a transition metal, 54 kept their ionisation energies and adiabatic affinity within 0.05 eV (about 0.5% of an ionisation energy), and in none a value changed by over 0.2 eV or only one search found the ion.", "check_in_a_second_code": "Psi4 1.11 repeated ωB97M-V's single points for 56 small molecules drawn at random, from its own first guess and with no search for the electronic state. Of 99 adiabatic ionisation energies and affinities, 88 agree within 0.02 eV (about 0.2% of an ionisation energy, or 1% of an affinity), and 9 differ by over 0.1 eV. In 8 of those Psi4's total energies are the higher, as they would be if it stopped in a higher state. The median difference is 0.3 meV. ", "ionisation": {"vertical_ionisation_energy": {"eV": {"ωB97M-V": 7.54, "PBE0-D3(BJ)": 7.08, "r²SCAN-D4": 6.81, "B2GP-PLYP-D3(BJ)": 7.53, "CCSD(T)": 7.6}, "agreement": "They agree on its sign, and span 0.79 eV (10% of ωB97M-V's).", "of_which_eV": {"spin–orbit": 0.0}}, "adiabatic_ionisation_energy": {"eV": {"ωB97M-V": 6.92, "PBE0-D3(BJ)": 6.77, "r²SCAN-D4": 6.62, "B2GP-PLYP-D3(BJ)": 6.93, "CCSD(T)": 7.02}, "agreement": "They agree on its sign, and span 0.40 eV (6% of ωB97M-V's).", "of_which_eV": {"zero-point": -0.01, "spin–orbit": 0.0}}, "the_ion's_relaxation_from_the_neutral's_structure_in_ωB97M-V_eV": -0.62, "the_orbital_that_is_emptied_in_ωB97M-V": {"percent_on": {"N 2p": 72, "H 1s": 18, "Y 4d": 4}, "rms_radius_Å": 1.7, "without_that_electron_it_is_a": "doublet"}}, "attachment": {"vertical_electron_affinity": {"eV": {"ωB97M-V": 0.02, "PBE0-D3(BJ)": 0.23, "r²SCAN-D4": 0.28, "B2GP-PLYP-D3(BJ)": 0.14, "CCSD(T)": 0.18}, "agreement": "They leave its sign open, as one is within 0.05 eV of zero, and span 0.26 eV.", "of_which_eV": {"spin–orbit": 0.0}}, "adiabatic_electron_affinity": {"eV": {"ωB97M-V": 0.28, "PBE0-D3(BJ)": 0.45, "r²SCAN-D4": 0.51, "B2GP-PLYP-D3(BJ)": 0.39, "CCSD(T)": 0.46}, "agreement": "They agree on its sign, and span 0.23 eV (82% of ωB97M-V's).", "of_which_eV": {"zero-point": 0.06, "spin–orbit": 0.0}}, "anion's_vertical_detachment_energy": {"eV": {"ωB97M-V": 0.49, "PBE0-D3(BJ)": 0.65, "r²SCAN-D4": 0.65, "B2GP-PLYP-D3(BJ)": 0.59, "CCSD(T)": 0.66}, "agreement": "They agree on its sign, and span 0.17 eV (35% of ωB97M-V's).", "of_which_eV": {"spin–orbit": 0.0}}, "the_ion's_relaxation_from_the_neutral's_structure_in_ωB97M-V_eV": -0.2, "the_extra_electron's_orbital_in_the_relaxed_anion_in_ωB97M-V": {"percent_on": {"Y 5s": 42, "Y 4d": 18, "beyond the free atoms' filled and partly filled shells": 35}, "rms_radius_Å": 2.9, "without_that_electron_it_is_a": "singlet"}}, "breaking": {"a_threshold_is": "The least energy that an electron has to bring, for two parts at rest in their lowest forms. An ion can appear later than that, since no barrier or rate of breaking is calculated, and attachment happens only at the molecule's resonances, which aren't calculated either. A negative threshold means that the step gives out energy. To break a bond into neutrals or an ion pair, an electron usually has to excite the molecule first, which can take several eV more than the energy given. Only the breaks that are listed were calculated, and another, such as one within a ligand or the loss of H2 or HX, may need less.", "breaks": [{"parts": [{"species": "Y(NMe2)(OH)", "name": "(dimethylamido)(hydroxo)yttrium", "spins": {"Y(NMe2)(OH)": "doublet", "Y(NMe2)(OH)⁺": "singlet", "Y(NMe2)(OH)⁻": "singlet"}, "in_ωB97M-V_eV": {"adiabatic ionisation energy": 5.28, "adiabatic electron affinity": 0.77}}, {"species": "NMe2", "name": "dimethylaminyl radical", "spins": {"NMe2": "doublet", "NMe2⁺": "singlet", "NMe2⁻": "singlet"}, "in_ωB97M-V_eV": {"adiabatic ionisation energy, to NMe2⁺ (rearranged)": 5.76, "adiabatic electron affinity": 0.47}, "notes": ["NMe2⁺ has 1 stretched or broken C–H bond (1.97 Å) and 1 new N–H contact at a bonding distance (1.02 Å).", "In the search's def2-SVP, the lowest form with the neutral's bonds is a triplet 3.2 eV higher, which may not be a minimum."]}], "thresholds": [{"bond dissociation energy at 0 K": "Y(NMe2)2(OH) → Y(NMe2)(OH) + NMe2", "eV": {"ωB97M-V": 3.54, "PBE0-D3(BJ)": 3.35, "r²SCAN-D4": 3.25, "B2GP-PLYP-D3(BJ)": 3.52, "CCSD(T)": 3.57}, "agreement": "They agree on its sign, and span 0.32 eV (9% of ωB97M-V's).", "of_which_eV": {"zero-point": -0.09, "spin–orbit": 0.0}}, {"dissociative ionisation": "e⁻ + Y(NMe2)2(OH) → Y(NMe2)(OH)⁺ + NMe2 + 2 e⁻", "eV": {"ωB97M-V": 8.82, "PBE0-D3(BJ)": 8.69, "r²SCAN-D4": 8.54, "B2GP-PLYP-D3(BJ)": 8.89, "CCSD(T)": 8.97}, "agreement": "They agree on its sign, and span 0.43 eV (5% of ωB97M-V's).", "of_which_eV": {"zero-point": -0.05, "spin–orbit": 0.0}, "dissociation_energy_of_Y(NMe2)2(OH)⁺_into_these_in_ωB97M-V_eV": 1.9}, {"dissociative ionisation": "e⁻ + Y(NMe2)2(OH) → Y(NMe2)(OH) + NMe2⁺ (rearranged) + 2 e⁻", "eV": {"ωB97M-V": 9.29, "PBE0-D3(BJ)": 9.23, "r²SCAN-D4": 9.24, "B2GP-PLYP-D3(BJ)": 9.25, "CCSD(T)": 9.3}, "agreement": "They agree on its sign, and span 0.07 eV (1% of ωB97M-V's).", "of_which_eV": {"zero-point": 0.06, "spin–orbit": 0.0}, "dissociation_energy_of_Y(NMe2)2(OH)⁺_into_these_in_ωB97M-V_eV": 2.38}, {"dissociative attachment": "e⁻ + Y(NMe2)2(OH) → Y(NMe2)(OH)⁻ + NMe2", "eV": {"ωB97M-V": 2.77, "PBE0-D3(BJ)": 2.68, "r²SCAN-D4": 2.66, "B2GP-PLYP-D3(BJ)": 2.78, "CCSD(T)": 2.64}, "agreement": "They agree on its sign, and span 0.14 eV (5% of ωB97M-V's).", "of_which_eV": {"zero-point": -0.13, "spin–orbit": 0.0}, "dissociation_energy_of_Y(NMe2)2(OH)⁻_into_these_in_ωB97M-V_eV": 3.05}, {"dissociative attachment": "e⁻ + Y(NMe2)2(OH) → Y(NMe2)(OH) + NMe2⁻", "eV": {"ωB97M-V": 3.07, "PBE0-D3(BJ)": 2.95, "r²SCAN-D4": 2.85, "B2GP-PLYP-D3(BJ)": 3.06, "CCSD(T)": 3.06}, "agreement": "They agree on its sign, and span 0.22 eV (7% of ωB97M-V's).", "of_which_eV": {"zero-point": -0.16, "spin–orbit": 0.0}, "dissociation_energy_of_Y(NMe2)2(OH)⁻_into_these_in_ωB97M-V_eV": 3.35}, {"ion pair": "e⁻ + Y(NMe2)2(OH) → Y(NMe2)(OH)⁺ + NMe2⁻ + e⁻", "eV": {"ωB97M-V": 8.35, "PBE0-D3(BJ)": 8.29, "r²SCAN-D4": 8.14, "B2GP-PLYP-D3(BJ)": 8.43, "CCSD(T)": 8.46}, "agreement": "They agree on its sign, and span 0.32 eV (4% of ωB97M-V's).", "of_which_eV": {"zero-point": -0.13, "spin–orbit": 0.0}}]}, {"parts": [{"species": "Y(NMe2)2", "name": "bis(dimethylamido)yttrium", "spins": {"Y(NMe2)2": "doublet", "Y(NMe2)2⁺": "singlet", "Y(NMe2)2⁻": "singlet"}, "in_ωB97M-V_eV": {"adiabatic ionisation energy": 5.11, "adiabatic electron affinity": 0.76}}, {"species": "OH", "name": "hydroxyl radical", "spins": {"OH": "doublet", "OH⁺": "triplet", "OH⁻": "singlet"}, "in_ωB97M-V_eV": {"adiabatic ionisation energy": 12.98, "adiabatic electron affinity": 1.7}}], "thresholds": [{"bond dissociation energy at 0 K": "Y(NMe2)2(OH) → Y(NMe2)2 + OH", "eV": {"ωB97M-V": 5.44, "PBE0-D3(BJ)": 5.17, "r²SCAN-D4": 5.19, "B2GP-PLYP-D3(BJ)": 5.36, "CCSD(T)": 5.41}, "agreement": "They agree on its sign, and span 0.27 eV (5% of ωB97M-V's).", "of_which_eV": {"zero-point": -0.1, "spin–orbit": 0.0}}, {"dissociative ionisation": "e⁻ + Y(NMe2)2(OH) → Y(NMe2)2⁺ + OH + 2 e⁻", "eV": {"ωB97M-V": 10.56, "PBE0-D3(BJ)": 10.34, "r²SCAN-D4": 10.33, "B2GP-PLYP-D3(BJ)": 10.53, "CCSD(T)": 10.64}, "agreement": "They agree on its sign, and span 0.31 eV (3% of ωB97M-V's).", "of_which_eV": {"zero-point": -0.07, "spin–orbit": 0.0}, "dissociation_energy_of_Y(NMe2)2(OH)⁺_into_these_in_ωB97M-V_eV": 3.64}, {"dissociative ionisation": "e⁻ + Y(NMe2)2(OH) → Y(NMe2)2 + OH⁺ + 2 e⁻", "eV": {"ωB97M-V": 18.42, "PBE0-D3(BJ)": 18.13, "r²SCAN-D4": 18.19, "B2GP-PLYP-D3(BJ)": 18.29, "CCSD(T)": 18.33}, "agreement": "They agree on its sign, and span 0.29 eV (2% of ωB97M-V's).", "of_which_eV": {"zero-point": -0.14, "spin–orbit": 0.0}, "dissociation_energy_of_Y(NMe2)2(OH)⁺_into_these_in_ωB97M-V_eV": 11.5}, {"dissociative attachment": "e⁻ + Y(NMe2)2(OH) → Y(NMe2)2⁻ + OH", "eV": {"ωB97M-V": 4.68, "PBE0-D3(BJ)": 4.55, "r²SCAN-D4": 4.61, "B2GP-PLYP-D3(BJ)": 4.67, "CCSD(T)": 4.5}, "agreement": "They agree on its sign, and span 0.18 eV (4% of ωB97M-V's).", "of_which_eV": {"zero-point": -0.15, "spin–orbit": 0.0}, "dissociation_energy_of_Y(NMe2)2(OH)⁻_into_these_in_ωB97M-V_eV": 4.97}, {"dissociative attachment": "e⁻ + Y(NMe2)2(OH) → Y(NMe2)2 + OH⁻", "eV": {"ωB97M-V": 3.74, "PBE0-D3(BJ)": 3.59, "r²SCAN-D4": 3.58, "B2GP-PLYP-D3(BJ)": 3.62, "CCSD(T)": 3.63}, "agreement": "They agree on its sign, and span 0.16 eV (4% of ωB97M-V's).", "of_which_eV": {"zero-point": -0.1, "spin–orbit": 0.0}, "dissociation_energy_of_Y(NMe2)2(OH)⁻_into_these_in_ωB97M-V_eV": 4.02}, {"ion pair": "e⁻ + Y(NMe2)2(OH) → Y(NMe2)2⁺ + OH⁻ + e⁻", "eV": {"ωB97M-V": 8.85, "PBE0-D3(BJ)": 8.77, "r²SCAN-D4": 8.71, "B2GP-PLYP-D3(BJ)": 8.79, "CCSD(T)": 8.86}, "agreement": "They agree on its sign, and span 0.15 eV (2% of ωB97M-V's).", "of_which_eV": {"zero-point": -0.07, "spin–orbit": 0.0}}]}], "notes": ["In ωB97M-V the lowest dissociative ionisation here is e⁻ + Y(NMe2)2(OH) → Y(NMe2)(OH)⁺ + NMe2 + 2 e⁻, at 8.82 eV. It's the lowest in the other methods too.", "In ωB97M-V the lowest dissociative attachment here is e⁻ + Y(NMe2)2(OH) → Y(NMe2)(OH)⁻ + NMe2, at 2.77 eV. It's the lowest in the other methods too."]}, "structures": [{"species": "Y(NMe2)2(OH)", "spin": "singlet", "in_ωB97X-D3(BJ)": {"parts": [{"part": "Y", "count": 1, "Hirshfeld_charge_e": 0.88}, {"part": "NMe2", "count": 2, "distances_Å": {"Y–N": 2.155}, "Hirshfeld_charge_e": -0.27}, {"part": "OH", "count": 1, "distances_Å": {"Y–O": 2.043}, "Hirshfeld_charge_e": -0.33}], "angles_degrees": {"N–Y–N": [121], "N–Y–O": [119, 120]}, "zero_point_energy_eV": 4.75, "atoms_Å": "Y 0.000 0.000 0.000; C -0.573 -1.739 -2.541; N -0.939 -1.564 -1.148; C -1.933 -2.532 -0.737; H -1.438 -1.615 -3.226; H 0.188 -0.994 -2.842; H -0.145 -2.742 -2.745; H -2.204 -2.390 0.324; H -1.576 -3.577 -0.846; H -2.870 -2.451 -1.326; C 0.157 1.326 2.848; N -0.491 0.281 2.079; C -1.435 -0.464 2.884; H 0.724 0.924 3.714; H -0.566 2.064 3.254; H 0.875 1.884 2.220; H -2.243 0.179 3.292; H -1.921 -1.256 2.287; H -0.952 -0.960 3.752; O 1.379 1.225 -0.880; H 2.024 1.787 -1.303"}}, {"species": "Y(NMe2)2(OH)⁺", "spin": "doublet", "⟨S²⟩_in_ωB97M-V": 0.75, "starts_relaxed": {"by the learned potential": 30, "by DFT": 2}, "in_ωB97X-D3(BJ)": {"parts": [{"part": "Y", "count": 1, "Hirshfeld_charge_e": 0.99, "Hirshfeld_spin": 0.03}, {"part": "NMe2", "count": 1, "distances_Å": {"Y–N": 2.401}, "Hirshfeld_charge_e": 0.36, "Hirshfeld_spin": 0.95}, {"part": "NMe2", "count": 1, "distances_Å": {"Y–N": 2.068}, "Hirshfeld_charge_e": -0.1, "Hirshfeld_spin": 0.01}, {"part": "OH", "count": 1, "distances_Å": {"Y–O": 1.979}, "Hirshfeld_charge_e": -0.26, "Hirshfeld_spin": 0.0}], "angles_degrees": {"N–Y–N": [103], "N–Y–O": [102, 116]}, "zero_point_energy_eV": 4.745, "atoms_Å": "Y 0.000 0.000 0.000; C -2.866 -1.758 -0.754; N -1.663 -1.166 -1.280; C -1.589 -1.137 -2.720; H -2.987 -2.789 -1.135; H -2.860 -1.765 0.344; H -3.745 -1.184 -1.103; H -0.644 -0.691 -3.058; H -2.430 -0.541 -3.121; H -1.698 -2.158 -3.132; C -1.600 2.208 1.908; N -1.108 0.907 1.493; C -1.464 -0.164 2.408; H -1.203 2.496 2.899; H -2.704 2.223 1.974; H -1.292 2.975 1.182; H -2.557 -0.323 2.493; H -1.041 -1.145 2.066; H -1.065 -0.012 3.428; O 0.786 1.219 -1.347; H 1.146 1.915 -1.898"}}, {"species": "Y(NMe2)2(OH)⁻", "spin": "doublet", "⟨S²⟩_in_ωB97M-V": 0.75, "starts_relaxed": {"by the learned potential": 30, "by DFT": 3}, "in_ωB97X-D3(BJ)": {"parts": [{"part": "Y", "count": 1, "Hirshfeld_charge_e": 0.2, "Hirshfeld_spin": 0.88}, {"part": "NMe2", "count": 2, "distances_Å": {"Y–N": 2.198}, "Hirshfeld_charge_e": -0.42, "Hirshfeld_spin": 0.05}, {"part": "OH", "count": 1, "distances_Å": {"Y–O": 2.065}, "Hirshfeld_charge_e": -0.37, "Hirshfeld_spin": 0.01}], "angles_degrees": {"N–Y–N": [106], "N–Y–O": [109, 112]}, "zero_point_energy_eV": 4.689, "atoms_Å": "Y 0.000 0.000 0.000; C -1.214 -1.303 -2.609; N -1.520 -0.994 -1.236; C -2.891 -1.295 -0.921; H -1.849 -0.737 -3.333; H -0.162 -1.053 -2.844; H -1.345 -2.383 -2.853; H -3.120 -1.022 0.123; H -3.136 -2.377 -1.041; H -3.613 -0.741 -1.567; C -1.140 1.982 2.358; N -1.017 0.652 1.825; C -1.731 -0.313 2.620; H -0.735 2.073 3.393; H -2.199 2.332 2.407; H -0.588 2.701 1.727; H -2.828 -0.109 2.673; H -1.615 -1.331 2.200; H -1.369 -0.364 3.673; O 0.804 1.647 -0.952; H 1.212 2.293 -1.523"}}], "run_times": ["ωB97X-D3(BJ) relaxations of a neutral species, with its vibrations, and its single points in four functionals and with spin–orbit coupling, and its ions at that structure, its Hartree–Fock orbitals and its dipole in small fields, in PySCF, 3 runs (12 to 21 atoms): 869 to 1,310 s each on 8 vCPUs (AMD EPYC).", "CCSD(T) in a quadruple-zeta basis, in PySCF, 10 runs (19 to 21 atoms): 1,273 to 19,683 s each on 32 vCPUs (AMD EPYC, Intel Xeon).", "CCSD(T) in a quadruple-zeta basis, in PySCF, with no result as it ran out of memory, 2 runs: 3,209 to 4,006 s each on 32 vCPUs (AMD EPYC).", "CCSD(T) in a quadruple-zeta basis, in PySCF, 2 runs (21 atoms): 11,496 to 14,213 s each on 60 vCPUs (Intel Xeon).", "search over the ions' shapes, conformers and spins, with the learned potential OrbMol-v2, 4 runs (9 to 21 atoms): 56 to 127 s each on 4 vCPUs (AMD EPYC).", "ωB97X-D3(BJ) relaxations of a cation, with its vibrations, and its single points in four functionals and with spin–orbit coupling, in PySCF, 3 runs (12 to 21 atoms): 373 to 1,809 s each on 8 vCPUs (AMD EPYC).", "ωB97X-D3(BJ) relaxations of an anion, with its vibrations, and its single points in four functionals and with spin–orbit coupling, in PySCF, 3 runs (12 to 21 atoms): 563 to 1,879 s each on 8 vCPUs (AMD EPYC, Intel Xeon).", "search over shapes, conformers and spins, with the learned potential OrbMol-v2 (12 atoms): 34 s on 4 vCPUs (AMD EPYC).", "CCSD(T) in a quadruple-zeta basis, in PySCF, 6 runs (12 atoms): 159 to 1,757 s each on 16 vCPUs (AMD EPYC, Intel Xeon).", "ωB97X-D3(BJ) relaxations of a neutral species, with its vibrations, and its single points in four functionals and with spin–orbit coupling, and its ions at that structure, its Hartree–Fock orbitals and its dipole in small fields, in PySCF, 2 runs (2 to 9 atoms): 21 to 333 s each on 4 vCPUs (AMD EPYC).", "CCSD(T) in a quadruple-zeta basis, in PySCF, 6 runs (2 to 9 atoms): 8 to 250 s each on 4 vCPUs (AMD EPYC, Intel Xeon).", "ωB97X-D3(BJ) relaxations of a cation, with its vibrations, and its single points in four functionals and with spin–orbit coupling, in PySCF, 2 runs (2 to 9 atoms): 16 to 185 s each on 4 vCPUs (AMD EPYC, Intel Xeon).", "ωB97X-D3(BJ) relaxations of an anion, with its vibrations, and its single points in four functionals and with spin–orbit coupling, in PySCF, 2 runs (2 to 9 atoms): 16 to 236 s each on 4 vCPUs (AMD EPYC)."]}